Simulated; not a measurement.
{"formula": "Li4Fe2Ti3V3O16", "space_group": "P1", "property": "orbital make-up of the electronic states", "method": {"name": "r²SCAN+U (U = 2.5 eV on Fe, 1.4 eV on Ti and 1 eV on V), with Löwdin's projections of the states", "program": "our DFT code", "known_error": "In our tests on eleven compounds of Cr to Ni, VASP's U, which acts on other orbitals than our DFT code's, gave the d states 1 to 9 points more of the valence edge, in one made the lowest empty state another band's, and moved the d states' centre up by up to 0.4 eV and the anion's p down by up to 0.6 in the five where those were compared, while another choice of orbitals often changes a share by 10 to 60% of itself."}, "notes": ["Our DFT code projects the states on free atoms' orbitals, made orthogonal by Löwdin's method, and our own script averages over energy, so counts and shares are approximate.", "A shell's centre is the mean energy of the middle 80% of its filled states, over all its element's atoms, and its marks are the means around their 10% and 90% points. Its count includes its share of the bonds, so a formally empty shell has one too.", "What a shell has below the lowest energy that is counted, as in the 2s bands of N, O and F, is left out, so its count can be short.", "Energies are from the valence-band top, and states are counted down to −12 eV. A shell may have gaps between its marks, so its centre is a mean and needn't be a level. Weight in a distant band can pull a mark far out, and the centre too.", "The U lowers the filled states of the shell that it acts on and raises the empty ones, so these figures depend on its size.", "The shares of the highest filled and the lowest empty state are means over any states that are degenerate with them. Those within 0.3 eV can differ, since a flatter band nearby can outweigh that state.", "The rest of the states lies in shells that aren't named, such as most elements' outer s, or in no orbital, as between the atoms. Most metals' empty p shells aren't projected on, so their neighbours' counts and shares take in part of that weight.", "The remaining notes are on the crystal's structure and ground state.", "In our tests on oxides, the gap in r²SCAN with a U missed measured ones by 0.5 eV on average, and was about as often too wide as too narrow.", "r²SCAN+U can choose the wrong magnetic order, or give one to a crystal that really has none."], "caution": "The crystal's structure or ground state is in some doubt; see the notes after the results.", "structure": {"cell": {"a": 5.827, "b": 5.863, "c": 9.529, "alpha": 89.83, "beta": 90.05, "gamma": 119.71}, "sites": [["Li", "1a", 0, 0, 0], ["Li", "1a", 0.0098, 0.0135, 0.5037], ["Li", "1a", 0.3348, 0.6718, 0.4005], ["Li", "1a", 0.6707, 0.3474, 0.9012], ["Fe", "1a", 0.338, 0.6767, 1.0004], ["Fe", "1a", 0.6779, 0.3523, 0.5008], ["Ti", "1a", 0.1697, 0.3502, 0.7296], ["Ti", "1a", 0.3437, 0.1796, 0.2239], ["Ti", "1a", 0.8351, 0.1793, 0.2233], ["V", "1a", 0.1947, 0.8517, 0.7177], ["V", "1a", 0.6614, 0.8397, 0.7136], ["V", "1a", 0.8331, 0.667, 0.2158], ["O", "1a", 0.0068, 0.0138, 0.3192], ["O", "1a", 0.0107, 0.0124, 0.816], ["O", "1a", 0.0393, 0.5272, 0.8419], ["O", "1a", 0.1644, 0.3301, 0.1063], ["O", "1a", 0.1646, 0.8419, 0.1082], ["O", "1a", 0.3226, 0.6618, 0.605], ["O", "1a", 0.3356, 0.1723, 0.6084], ["O", "1a", 0.479, 0.9746, 0.841], ["O", "1a", 0.4846, 0.5297, 0.8422], ["O", "1a", 0.5168, 0.4827, 0.3431], ["O", "1a", 0.5205, 0.0408, 0.3402], ["O", "1a", 0.6598, 0.3214, 0.1074], ["O", "1a", 0.6769, 0.8427, 0.1075], ["O", "1a", 0.8377, 0.1702, 0.6083], ["O", "1a", 0.849, 0.6901, 0.6102], ["O", "1a", 0.9651, 0.4822, 0.3427]], "relaxed_in": "r²SCAN+U (U = 2.5 eV on Fe, 1.4 eV on Ti and 1 eV on V)", "starting_structure": "a calculated one from the Materials Project"}, "values": {"filled_shells": {"Fe 3d": {"electrons_per_atom": 5.6, "centre_eV": -7.11, "lower_mark_eV": -8.0, "upper_mark_eV": -3.2}, "Ti 3d": {"electrons_per_atom": 1.9, "centre_eV": -4.97, "lower_mark_eV": -6.3, "upper_mark_eV": -3.1}, "V 3d": {"electrons_per_atom": 3.1, "centre_eV": -3.01, "lower_mark_eV": -6.0, "upper_mark_eV": -0.2}, "O 2p": {"electrons_per_atom": 5.0, "centre_eV": -4.17, "lower_mark_eV": -6.1, "upper_mark_eV": -2.5}}, "shares_within_0.3_eV_of_the_valence_band_top_percent": {"V 3d": 71, "O 2p": 22, "Fe 3d": 3, "Ti 3d": 3, "the rest": 2}, "shares_within_0.3_eV_of_the_conduction_band_bottom_percent": {"V 3d": 69, "Fe 3d": 14, "O 2p": 13, "Ti 3d": 3, "the rest": 2}, "shares_of_the_highest_filled_state_percent": {"V 3d": 71, "O 2p": 24, "Fe 3d": 2, "Ti 3d": 2, "the rest": 1}, "shares_of_the_lowest_empty_state_percent": {"V 3d": 69, "O 2p": 13, "Fe 3d": 13, "Ti 3d": 3, "the rest": 2}, "other_spins_edge_below_the_valence_band_top_eV": 1.64, "other_spins_edge_above_the_conduction_band_bottom_eV": 0.69, "top_and_bottom_have_opposite_spins": false}, "ground_state": {"method": "r²SCAN+U", "program": "our DFT code", "energy_above_hull_meV_per_atom": 37, "magnetic_order": "ferrimagnetic", "kind_of_order_is_decided_in_this_method": false}, "notes_on_the_results": {"notes": ["The remaining notes are on the crystal's structure and ground state.", "The crystal's structure is within 0.1 Å of space group Cm.", "The magnetic order is undecided, since the lowest states are too close to rank with confidence.", "The electrons with a U may settle in several states, and this is the lowest that a search found in this cell."]}, "run_times": {"this_property": ["Our DFT code, r²SCAN+U single point with density of states (28 atoms, 108 k-points, 726-point k-mesh for the density of states, spin-polarised): 4.3 min on 16 vCPUs (AMD EPYC)."]}}